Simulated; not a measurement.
{"material": "amorphous In₅₁Ge₂₆Si₂₃ oxide", "nominal_atomic_percent": {"Ge": 9.47, "In": 18.58, "O": 63.57, "Si": 8.38}, "how_its_cells_were_made": "The learned potential PET-MAD-S 1.6 cooled 6 melts of about 97 atoms (starting temperature 3400 to 4300 K) at 76 to 94 K/ps, with its pressure corrected to DFT's, to 45% of their starting temperature, and then to 300 K in a few ps. VASP, in r²SCAN+rVV10 without spin, then relaxed each glass's atoms and volume at 0 K. Springs kept the hot anions from pairing. So fast a quench leaves more disorder than a real glass has, and the composition may really crystallise or unmix.", "cell": "Number 6 of 6. One cell's values scatter about the glass's.", "atoms_in_the_cell": {"Ge": 9, "In": 18, "O": 61, "Si": 8}, "structure": {"method": "A learned potential's quench, last relaxed in r²SCAN+rVV10 by our DFT code.", "cubic_cell_side_angstrom": 10.884, "positions_angstrom": {"Ge": [[10.47, 8.93, 7.85], [5.43, 1.64, 4.68], [5.61, 7.59, 1.68], [0.64, 1.68, 2.81], [2.2, 5.36, 7.18], [7.46, 5.19, 4.96], [6.29, 9.86, 10.51], [0.07, 1.11, 7.19], [8.0, 9.57, 5.74]], "In": [[2.66, 8.52, 10.05], [5.1, 4.2, 2.52], [2.75, 0.65, 8.87], [4.83, 4.34, 5.85], [4.23, 9.63, 4.09], [0.47, 9.07, 1.68], [6.23, 1.11, 7.64], [9.96, 4.42, 3.69], [10.53, 6.39, 9.31], [2.53, 6.27, 2.17], [5.39, 2.85, 10.21], [8.53, 1.54, 4.54], [7.57, 5.17, 0.3], [0.27, 9.88, 4.8], [5.05, 8.88, 7.45], [0.64, 3.37, 9.72], [8.61, 7.88, 2.93], [7.66, 6.83, 7.84]], "O": [[0.55, 5.59, 2.6], [10.34, 0.88, 5.43], [1.73, 2.44, 3.95], [1.94, 6.96, 6.55], [0.83, 1.4, 8.93], [3.97, 5.27, 7.62], [3.81, 10.84, 2.52], [9.67, 9.18, 6.17], [0.8, 10.85, 2.94], [0.93, 4.91, 8.23], [9.92, 2.32, 3.03], [4.28, 8.08, 5.72], [10.55, 8.43, 3.45], [7.58, 0.33, 6.2], [9.74, 7.24, 7.61], [6.72, 1.39, 3.58], [4.5, 1.72, 8.71], [4.6, 6.18, 1.64], [8.07, 9.61, 4.01], [6.4, 3.62, 1.03], [5.87, 2.56, 6.18], [5.63, 7.17, 8.52], [8.24, 3.65, 4.68], [3.29, 6.6, 9.67], [5.63, 8.54, 3.09], [7.92, 9.59, 0.2], [1.22, 2.31, 1.24], [2.64, 4.18, 5.88], [9.41, 1.84, 7.73], [6.22, 10.14, 8.77], [5.53, 4.91, 9.77], [0.71, 10.28, 7.26], [0.13, 4.04, 5.4], [2.18, 8.05, 1.16], [5.58, 0.38, 0.4], [10.56, 10.23, 0.26], [0.45, 5.3, 10.88], [7.15, 2.5, 8.95], [3.02, 4.23, 1.92], [3.96, 2.06, 1.02], [10.02, 7.35, 1.07], [3.35, 9.59, 8.38], [5.25, 8.53, 0.18], [2.99, 6.44, 4.16], [8.42, 6.16, 9.65], [9.2, 4.88, 1.65], [4.75, 0.2, 5.47], [0.72, 8.21, 9.12], [6.98, 8.44, 6.58], [1.5, 2.02, 6.59], [4.42, 2.96, 4.08], [8.77, 1.0, 10.22], [6.88, 5.34, 6.6], [9.48, 3.52, 9.8], [2.63, 3.39, 10.24], [9.24, 9.74, 8.82], [2.97, 10.68, 10.85], [7.24, 6.92, 1.59], [2.19, 8.98, 4.7], [8.68, 6.23, 4.29], [5.86, 5.25, 4.2]], "Si": [[9.21, 10.34, 10.34], [1.42, 3.12, 5.39], [8.74, 2.23, 9.18], [2.64, 3.05, 0.92], [4.05, 0.39, 1.04], [4.61, 6.0, 9.02], [10.48, 5.81, 1.3], [2.79, 7.56, 5.27]]}}, "density": {"method": "The volume that VASP's r²SCAN+rVV10 gave after the learned potential's quench.", "known_error": "It was 4% from the measured density (root mean square) in 45 oxide glasses and dense films.", "g_per_cm3": 5.05}, "thermal_conductivity": {"method": "Calculated by the harmonic theory of Allen and Feldman, in r²SCAN+rVV10 without spin, by our plane-wave PAW DFT code. That relaxed the cell's atoms again at its volume, to 0.003 eV/Å, and found its force constants by perturbation theory, at 500 eV and Γ. They were interpolated to 4×4×4 wavevectors, with the long-ranged forces of the Born charges. A mode's diffusivity sums its couplings to the others by the heat flux, and we gave that sum's delta function a Gaussian's standard deviation of 1.2 meV, which is four spacings of the lower half of the modes. The modes have Bose–Einstein statistics, and the structure is frozen at every temperature. Anharmonicity, the long free paths of sound waves, any electrons' heat and a film's interfaces are left out.", "known_error": "It usually reads low, and it failed its check on films. For about 55 bulk oxide glasses at room temperature, it gave a median 0.8 of the measured value, and 0.65 to 1.1 for eight in ten. About a quarter of those were measured as diffusivities, which we multiplied by our own heat capacities. For 19 oxide and nitride films the median was 0.8 too, but that range was 0.5 to 1.6, and it predicted the changes between one laboratory's films no better than assuming none. In–Zn and In–Ga–Zn oxides read 0.45 to 0.75, and no oxide of Hf or Zr could be checked. Other temperatures are nearly unchecked, and the cold values can be much lower still, as Si₃N₄'s was at 100 K.", "cautions": ["Some of these results are doubtful; see the notes after them."], "at_300_k_w_per_m_k": 0.592, "along_x_y_and_z_at_300_k_w_per_m_k": [0.615, 0.617, 0.545], "by_temperature_w_per_m_k": {"100 K": 0.374, "150 K": 0.465, "200 K": 0.524, "250 K": 0.564, "300 K": 0.592, "400 K": 0.628, "500 K": 0.649, "600 K": 0.662}, "notes_on_the_results": {"cautions": ["In this cell, some interpolated modes away from Γ are imaginary, and are left out."]}}, "dielectric_response": {"method": "Perturbation theory in r²SCAN+rVV10 by our DFT code, on a shifted 2×2×2 mesh, with the ions' part from the harmonic modes at Γ. One soft mode can dominate that part in a cell.", "known_error": "These weren't themselves checked against measurements. In 356 oxide cells both constants were a median 2% above those of a method in VASP, whose static constant erred by about 25% against measured oxides. That one was 1.6 to 1.8 times too high for five of nine films with much La or Zr, and only 0.4 to 0.6 of the four highest measured constants, those of Nb₂O₅, SrTa₂O₆, LaLuO₃ and a bismuth borate.", "electronic_dielectric_constant": 3.39, "static_dielectric_constant": 9.48, "mean_born_charges_e": {"Ge": 3.29, "In": 3.25, "O": -1.86, "Si": 3.19}}, "run_times": ["r²SCAN+rVV10 relaxation, perturbation theory with a field and Allen–Feldman sums in our DFT code (96 atoms): 548 s on 16 vCPUs (AMD EPYC)."]}